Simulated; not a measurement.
{"formula": "MoCl3", "space_group": "C2/m", "property": "altermagnetism and spin splitting", "method": {"name": "r²SCAN+U+rVV10 (U = 2.7 eV on Mo)", "program": "dft", "known_error": "Its classing of a given order agreed with a second analysis for all 137 antiferromagnets in our tests, so it is as sure as the calculated order and structure."}, "notes": ["These values belong to the calculated collinear order, which may well not be the real one, and another order would have others.", "The remaining notes are on the crystal's structure and ground state.", "r²SCAN+U+rVV10 can choose the wrong magnetic order, or give one to a crystal that really has none."], "caution": "The crystal's structure or ground state is in some doubt; see the notes after the results.", "values": {"is_altermagnet": false, "largest_spin_moment_within_a_sphere_μB": 2.13}, "structure": {"cell": {"a": 6.196, "b": 10.726, "c": 6.207, "beta": 109.05}, "sites": [["Mo", "4g", 0, 0.1664, 0], ["Cl", "4i", 0.2338, 0, 0.2421], ["Cl", "8j", 0.2503, 0.328, 0.2399]], "relaxed_in": "r²SCAN+U+rVV10 (U = 2.7 eV on Mo)", "starting_structure": "a calculated one from the Materials Project"}, "ground_state": {"method": "r²SCAN+U+rVV10", "program": "dft", "energy_above_hull_meV_per_atom": 0, "magnetic_order": "antiferromagnetic"}, "notes_on_the_results": {"notes": ["In the calculated order, spins are opposed in all of the Mo–Mo pairs at 3.58 Å. The real crystal's pattern can be another.", "It isn't an altermagnet, since an inversion takes one spin's atoms to the other's, which makes the two spins' bands the same at every k-point. None of the orders that were searched is one.", "The remaining notes are on the crystal's structure and ground state.", "A U works against bonds between atoms of Mo or W, and favours moments in their place. In this crystal, atoms of Mo or W have moments, and their polyhedra share edges or faces. Not all such neighbours really bond. But if these do, their moments, their couplings and the gap may be false, and a form with shorter bonds may be more stable.", "The gap in r²SCAN+U+rVV10 may be too narrow, but a U on Mo or W can also open a gap in a crystal that is really a metal."]}}